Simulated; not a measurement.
{"formula": "CaTi4(PO4)6", "space_group": "R-3", "property": "vacancy", "of": {"defect": "O vacancy", "site": ["O", "18f", 0.0666, 0.2134, 0.6949], "charge": 0}, "method": {"name": "r²SCAN supercell, relaxed in a fixed cell", "program": "dft", "known_error": "In 25 pure metals the vacancy's energy was 0.3 eV from the measured one on average and up to 1.1 eV off, and O's in twelve oxides 0.8 eV and up to 1.9; no alloy or metallic compound was checked, and of magnetic compounds only two oxides, whose O vacancies were 0.3 and 0.9 eV too high."}, "notes": ["It is in a supercell of 140 atoms that repeats every 12.2 Å.", "In the compound the chemical potential of O is at most its element's, and wherever it is lower, the vacancy costs less by as much.", "Only the neutral defect was calculated, though in a crystal with a gap a charged one may cost less.", "An element's sites are numbered in the order in which the structure lists them.", "The remaining notes are on the crystal's structure and ground state.", "In a wide-gap oxide of Ti, V, Nb, Ta, Mo or W, the gap in r²SCAN is typically 0 to 15% below the measured edge of absorption, by our tests."], "values": {"formation_energy_with_its_atom_put_in_its_element_eV": 4.54, "the_same_with_no_atom_moved_eV": 5.2, "element_as": "O₂ molecules", "change_of_net_moment_muB": 0.0}, "structure": {"cell": {"a": 8.402, "c": 22.045}, "sites": [["Ca", "3a", 0, 0, 0], ["Ti", "6c", 0, 0, 0.1479], ["Ti", "6c", 0, 0, 0.3583], ["P", "18f", 0.0055, 0.2873, 0.7477], ["O", "18f", 0.0015, 0.812, 0.1929], ["O", "18f", -0.0089, 0.8171, 0.9135], ["O", "18f", 0.0666, 0.2134, 0.6949], ["O", "18f", 0.0672, 0.2165, 0.4047]], "relaxed_in": "r²SCAN", "starting_structure": "a calculated one from the Materials Project"}, "ground_state": {"method": "r²SCAN", "program": "dft", "energy_above_hull_meV_per_atom": 0, "magnetic_order": "none"}, "notes_on_the_results": {"notes": ["Of the sites that DFT relaxed, the cheapest is O3.", "Relaxing moves the nearest atom, P, by 0.31 Å inwards. The distances that shorten by 0.4 Å or more, to under 3.6 Å, are 1 O–P from 3.89 to 3.43 Å and 1 O–O from 3.86 to 3.46 Å.", "The crystal's gap in r²SCAN is 3.34 eV, and the vacancy leaves 2.0 electrons in it, about 1.1 eV above the valence band.", "A learned potential (PET-OMat) gave DFT its first guesses, and found no other low minimum by pushing the atoms around this vacancy. From the undistorted crystal, DFT reached the same energy. Also relaxed: O4, 0.17 eV higher (its largest move is P's 0.28 Å and its highest filled level lies about 1.1 eV above the valence band); O1, 0.29 eV higher (its largest move is P's 0.33 Å and its highest filled level lies about 0.9 eV above the valence band); O2, 0.36 eV higher (its largest move is P's 0.29 Å and its highest filled level lies about 1.0 eV above the valence band)."]}, "run_times": {"this_property": ["The learned potential PET-OMat, relaxations of a supercell with a vacancy (139 atoms, 4 defect positions): 7.0 min on 16 vCPUs (AMD EPYC).", "r²SCAN relaxation in a fixed cell, 7 runs (4 k-points): from 71 s (139 atoms, 7 steps) to 2.1 min (140 atoms, 6 steps) on 16 vCPUs (Intel Xeon), summing to 11 min.", "r²SCAN single point, 18 runs: from 16 s (35 atoms, 108 k-points) to 2.7 min (139 atoms, 3×3×3 k-mesh) on 16 vCPUs, summing to 22 min.", "r²SCAN single point (35 atoms, 16 k-points): 14 s on 4 vCPUs (Intel Xeon).", "Together these used 11 vCPU-hours.", "Its runs, timed or not, include those on the perfect crystal, but not any shared ones behind its element's energy."]}}